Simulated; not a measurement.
{"formula": "Mn(C3H6O)2(SCN)2", "space_group": "P-1", "property": "magnetocrystalline anisotropy and orbital moments", "method": {"name": "r²SCAN with spin–orbit coupling, in the projected form, by second variation", "program": "dft", "known_error": "On insulators with first-row d³ or high-spin d⁵ ions in our tests, it missed the measured anisotropy by up to 0.35 meV per magnetic atom. On eight of those in the DFT code, second variation missed by up to 0.13 meV, which was half of that crystal's measured value, and gave the wrong sign for one with a tiny anisotropy. r²SCAN has no unique form for spins that can tilt. On 60 random magnets with small cells, in the DFT code but with older PAW data and coarser k-meshes, the spin–orbit part in its multicollinear form, which we trust less, differed from the projected form's by a median of 21%, and had the other sign for 6. In the projected form, second variation came within 10% of self-consistent runs for 56 of the 58 of those that had both."}, "notes": ["In the calculated order, spins are opposed in all of the Mn–Mn pairs at 5.70 Å and in none at 7.50 Å. The real crystal's pattern can be another.", "The anisotropy is for 0 K, and includes the dipolar energy.", "The remaining notes are on the crystal's structure and ground state.", "Without a U, the gap in r²SCAN+rVV10 of a compound with moments on an open d shell can be several times too narrow.", "r²SCAN+rVV10 can choose the wrong magnetic order, or give one to a crystal that really has none."], "values": {"anisotropy_constant_MJ_per_m3": 0.0043, "anisotropy_energy_meV_per_magnetic_atom": 0.0082, "easy_axis": "[−0.55 1 0.58]", "hard_axis": "[1 0.32 0.58]", "direction_is_clear_of_the_known_error": false}, "structure": {"cell": {"a": 5.701, "b": 7.503, "c": 7.723, "alpha": 107.84, "beta": 99.12, "gamma": 97.59}, "sites": [["N", "2i", 0.2403, 0.9005, 0.8344], ["H", "2i", 0.0312, 0.5597, 0.7482], ["H", "2i", 0.1521, 0.6224, 0.4452], ["H", "2i", 0.1506, 0.3553, 0.6426], ["H", "2i", 0.3997, 0.5383, 0.1669], ["H", "2i", 0.4045, 0.7196, 0.0586], ["H", "2i", 0.4777, 0.7798, 0.3048], ["Mn", "1a", 0, 0, 0], ["C", "2i", -0.012, 0.4047, 0.6787], ["C", "2i", 0.1051, 0.6831, 0.1906], ["C", "2i", 0.3616, 0.6794, 0.1754], ["C", "2i", 0.4131, 0.8619, 0.778], ["O", "2i", 0.0291, 0.2474, 0.901], ["S", "2i", 0.3487, 0.1939, 0.3001]], "relaxed_in": "r²SCAN+rVV10", "starting_structure": "a measured one from the Crystallography Open Database"}, "ground_state": {"method": "r²SCAN+rVV10", "program": "dft", "energy_above_hull_meV_per_atom": 195, "magnetic_order": "antiferromagnetic"}, "notes_on_the_results": {"notes": ["Spin–orbit coupling is added to the collinear state by second variation. In r²SCAN the spin moments within atomic spheres are Mn ±4.06 μB. Without spin–orbit coupling, and on a rough k-mesh, the gap is about 2.5 eV.", "The easiest direction comes out as [−0.55 1 0.58]. Spins along [−0.75 −0.85 1] cost 0.0082 meV per magnetic atom more, and along [1 0.32 0.58], the hardest, 0.0827. The barrier between the first two is K = 0.0043 MJ/m³. K is less than semilocal functionals usually miss by in an insulator, so which direction is easier isn't settled.", "In meV per magnetic atom, the energy along [−0.75 −0.85 1] less that along [−0.55 1 0.58] is made of +0.0134 from spin–orbit coupling in second variation and −0.0051 from the dipolar fields between the atoms (without a sample's shape). Half the change in each element's spin–orbit energy is N +0.0006, H +0.0000, Mn +0.0038, C +0.0003, O +0.0030, S +0.0059. That splits what two elements cause together equally between them, and would add up to the first part if second order were exact.", "Orbital moments projected on orthogonalised (Löwdin) atomic orbitals are all under 0.002 μB.", "The dipolar part is summed over the spin density of the run without spin–orbit coupling. It leaves out each atom's field on itself, taking an atom to be all the points that lie nearest to it. With touching spheres as the atoms, it would be −0.0078 meV per magnetic atom, in place of −0.0051.", "In its projected form, r²SCAN sees the spin density only along the direction that is being tested, so a tilt of the spins away from that direction has no exchange field.", "The finest k-mesh has 144 points, with a smearing of 0.05 eV. The directions are compared by their free energies at that smearing. The PAW data and the cutoff, of 594 eV, are the defaults of the DFT code.", "The remaining notes are on the crystal's structure and ground state.", "Its volume ends 8% smaller than in the measured structure from which it began. The calculation leaves out thermal and zero-point expansion."]}, "run_times": {"this_property": ["r²SCAN single point (54 atoms, 18 k-points, spin-polarised): 20 s on 8 vCPUs (Intel Xeon).", "NumPy and SciPy, dipolar sum over the spin density: 38 s on 8 vCPUs (Intel Xeon).", "r²SCAN single point with force-theorem magnetic anisotropy, continued from the converged state, 2 runs (54 atoms, 18 k-points, spin-polarised): 55 s and 3.9 min (144-point k-mesh for the non-self-consistent bands) on 8 vCPUs (Intel Xeon).", "Together these used 46 vCPU-minutes."]}}